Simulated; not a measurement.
{"property": "core-level binding energies and their shifts (XPS)", "surface": "bare α-Al₂O₃(0001)", "species": "TiI4 (titanium tetraiodide), after a reaction on the surface. It is split into I3Ti (bonded to the surface's Al and O) and I (bonded to the surface's Al). Within the adsorbate 1 I–Ti bond opened.", "structure_from": "r²SCAN+rVV10 in our DFT code relaxed it, after a search with a learned potential. That search was for the whole adsorbate and met this product on the way, so other products may lie lower, and the barrier to it wasn't calculated. In that functional it lies at -4.71 eV from the clean slab and the free adsorbate.", "series": ["Core levels of the products of the adsorption of compounds of Ti on bare α-Al₂O₃(0001), changing the ligands", "Core levels of the products of the adsorption of the compounds MI4 on bare α-Al₂O₃(0001), changing the central atom M", "Core levels of the products of the adsorption of TiI4 on bare oxides, changing the oxide", "Core levels of the products of the adsorption of TiI4 on α-Al₂O₃(0001), changing how the surface is ended"], "slab": "The slab was cut from the bulk crystal, with 4 Al–O₃–Al layers, of which the lowest is held. Its back is bare and relaxed. Here its cell has 56 Al, 84 O, Ti and 4 I in all, on 1.37 nm², which makes 0.73 of the added species per nm².", "definition": "A binding energy is the energy that takes one electron out of that atom's core shell, with the other electrons relaxed and the nuclei held, as in the main line of an X-ray photoelectron spectrum (XPS). It counts from the clean face's vacuum level, with the substrate's own lines held where they are on the clean face, as spectra are aligned in practice. A measured spectrum counts from the sample's Fermi level, and so lies several eV lower, so it's the distances between the lines here, the substrate's included, that compare with one. A shift is this line less the other, so that a positive one is a higher binding energy. Its initial-state part is the change in the depth of the shell's Kohn–Sham level without a hole, and its final-state part is the rest, which is negative where the hole is better screened. Satellites, multiplets and vibrations are left out.", "method": "Plane-wave PAW DFT in VASP 6.6.1, in r²SCAN, HSE06 and PBEsol, all on that one structure, with a cutoff of 450 eV, real-space projectors, Gaussian smearing of 0.05 eV, the Γ point, and the Coulomb kernel cut off across the vacuum. The PAW files are Al_GW, O, Ti_sv and I. Each energy is the difference of two self-consistent total energies, with and without the hole (ΔSCF). The hole is spherical and has no spin, and the rest of the core is frozen. The runs have no spin. The electron leaves the slab. Our own classical correction turns the thin slab, with a hole in every cell, into a thick solid with one hole. It treats the hole as a charge in a layered dielectric (after Komsa and Pasquarello, Phys. Rev. Lett. 110, 095505, 2013), whose permittivity is the slab's own answer to a field in r²SCAN. With a hole the bands' fillings are held, with few or no empty bands, so VASP's warnings of too few bands and of their order are expected. The energy is minimised until a step gains under 3 meV, or for at most 16 steps (twice, if those still gain over 30), in PBEsol from the ground state's orbitals, and then in each other functional from the last one's. That aims at the state which grows out of the ground state, though where the hole pulls an empty level down, electrons can drift into it. Charges are Bader's, from critic2, and count the hole's own. They're only a rough guide to a shift, since a hole makes its atom's basin swell, and the border between two atoms of one element moves easily. So a species' gain of Bader electrons overstates what the hole draws from the slab, most of all where its atom is bonded to the surface. A bond here is a distance within about 0.4 Å of the sum of two covalent radii.", "scale": "The calculation gives only differences, so each functional is made to match one measured line of each element, which no shift depends on: Ti 2p3/2 at 453.8 eV from the Fermi level in titanium (as given by the X-Ray Data Booklet), with HSE06 made to match r²SCAN on TiCl4 gas instead; I 3d5/2 at 627.56 eV in HI gas (as given by Beach, 1985); O 1s at 539.9 eV in H2O gas (as given by Ozaki et al., 2016); Al 2p3/2 at 72.7 eV from the Fermi level in aluminium (as given by Preobrajenski et al., 2021), with HSE06 made to match r²SCAN on AlCl3 gas instead. ", "known_errors": "Our lab check was on OH, water and small molecules on oxides, half of them on TiO₂. r²SCAN missed 14 measured shifts between two lines of one element in one sample by 0.30 eV on average, or 11% of their mean size (HSE06 by 0.31 eV and PBEsol by 0.29 eV), and by 1.1 at most, and had the right sign in 14 of the 14 of 0.2 eV or more. It missed 4 distances between lines of unlike elements by 0.34 eV on average, or 0.16% (HSE06 by 0.26 eV and PBEsol by 0.53 eV), and by 0.5 at most. That met our own marks. It had no case like this one, with such a species on this sort of substrate, so these values' errors may be larger. A transition metal's own line in a compound is less sure: r²SCAN missed 6 measured shifts of Ti, Cr, Fe and Co between gases by 0.45 eV on average, or 18% (HSE06 by 0.30 eV). The scale of Ti and Al is set in a metallic crystal, and carries over to other materials less well. On such scales r²SCAN's binding energies of gases were off from measurements by -0.1 to +0.1 eV for Sn, -1.2 to -0.3 eV for Ti, -1.1 to -0.3 eV for Cr, +0.3 to +0.4 eV for Fe and +0.2 to +0.9 eV for Co (at most 0.3%), and no other element was tested. A distance between such a line and another element's has that error too, and shifts between like compounds should be surer. On the molecules by which we chose the PAW files, r²SCAN's shifts differed on average from those of all-electron PySCF, whose whole core relaxes, by 0.09 eV for Ti (3%; 3 molecules; 0.10 eV in the final-state part alone), 0.05 eV for I (1%; 3 molecules; 0.32 eV in the final-state part alone), 0.03 eV for O (2%; 8 molecules; 0.05 eV in the final-state part alone) and 0.15 eV for Al (6%; 6 molecules; 0.09 eV in the final-state part alone). In tests on a few insulators and semiconductors, a line moved by 0.03 eV on average and 0.16 at most with the holes twice as far apart, at the same coverage (21 holes, in PBEsol); by 0.03 eV on average and 0.10 at most with a thicker slab (9 holes, in PBEsol); by 0.01 eV on average and 0.08 at most with a finer k-mesh (15 holes, in PBEsol); by 0.03 eV on average and 0.13 at most with a cutoff of 600 eV and exact projectors (9 holes, in r²SCAN). Between our thin slabs of one compound, the distance of the substrate's own lines from each other varies by up to about 0.4 eV (0.7 in SrTiO₃). No shift of a surface species from a free molecule was checked against measurements, and such a one also has the error of the face's vacuum level. The lines are for this coverage, and include the field of the species in the other cells. In three PBEsol tests outside metals, a quarter of the coverage moved a line by 0.14 to 0.37 eV, or 14 to 27% of the species' change to the vacuum level. A line also depends on its structure: bonds 0.02 Å shorter moved one molecule's Hf 4f by 0.22 eV.", "substrate": {"about": "Its own lines are of a hole on one atom near the clean slab's middle, which is only 3 Å under its outermost atoms, moved by their initial-state shifts to the mean of that element's atoms there.", "binding_energy_eV": {"Al 2p3/2": {"r²SCAN": 78.69, "HSE06": 78.57, "PBEsol": 78.47}, "O 1s": {"r²SCAN": 535.34, "HSE06": 535.24, "PBEsol": 535.46}}, "electronic_permittivity_in_the_slab's_middle_in_r²SCAN": 3.2, "change_of_the_vacuum_level_from_the_clean_face's_in_r²SCAN_eV": 0.55}, "lines": [{"line": "Ti 2p3/2", "atom": "Ti1", "which_is": "Ti in I3Ti, bonded to 3 I, and to 3 O of the surface", "atoms_like_it_with_itself": 1, "bond_lengths_ang": {"I": [2.85, 2.86, 2.87], "surface O": [1.9, 1.9, 1.91]}, "height_over_the_clean_face's_outermost_heavy_atom_ang": 1.2, "binding_energy_eV": {"r²SCAN": null, "HSE06": null, "PBEsol": null}}, {"line": "I 3d5/2", "atom": "I2", "which_is": "I in I3Ti, bonded to Ti, and to Al of the surface", "atoms_like_it_with_itself": 3, "bond_lengths_ang": {"Ti": [2.86], "surface Al": [2.6]}, "height_over_the_clean_face's_outermost_heavy_atom_ang": 2.9, "doubt": "Its energy was slow to settle, probably as electrons drifted into a level that the hole pulls down. So every functional's value may include some or all of that transfer, and a measured line may be split, or lie higher. ", "binding_energy_eV": {"r²SCAN": 625.34, "HSE06": 625.43, "PBEsol": 625.34}, "shifts": [{"from": "free TiI4's I bonded to Ti", "eV": {"r²SCAN": -0.81, "HSE06": -0.77, "PBEsol": -0.83}, "initial-state_part_in_r²SCAN_eV": -0.16, "final-state_part_in_r²SCAN_eV": -0.65}], "in_r²SCAN": {"bader_charge_without_and_with_the_hole_e": [-0.6, 0.06], "species'_gain_of_bader_electrons_with_the_hole": 0.24, "correction_for_the_hole's_images_already_included_eV": 2.46}}, {"line": "I 3d5/2", "atom": "I3", "which_is": "I, bonded to Al of the surface", "atoms_like_it_with_itself": 1, "bond_lengths_ang": {"surface Al": [2.55]}, "height_over_the_clean_face's_outermost_heavy_atom_ang": 3.0, "binding_energy_eV": {"r²SCAN": 623.57, "HSE06": 623.56, "PBEsol": 623.65}, "shifts": [{"from": "free TiI4's I bonded to Ti", "eV": {"r²SCAN": -2.58, "HSE06": -2.64, "PBEsol": -2.52}, "initial-state_part_in_r²SCAN_eV": -2.34, "final-state_part_in_r²SCAN_eV": -0.24}], "in_r²SCAN": {"bader_charge_without_and_with_the_hole_e": [-0.79, 0.05], "species'_gain_of_bader_electrons_with_the_hole": 0.17, "correction_for_the_hole's_images_already_included_eV": 2.51}}, {"line": "O 1s", "atom": "O4", "which_is": "surface O bonded to 3 Al, and to Ti of the species", "atoms_like_it_with_itself": 3, "bond_lengths_ang": {"Al": [1.84, 1.96, 2.18], "species Ti": [1.91]}, "height_over_the_clean_face's_outermost_heavy_atom_ang": 0.0, "doubt": "Its energy was slow to settle, probably as electrons drifted into a level that the hole pulls down. So every functional's value may include some or all of that transfer, and a measured line may be split, or lie higher. ", "binding_energy_eV": {"r²SCAN": 536.6, "HSE06": 536.66, "PBEsol": 536.65}, "shifts": [{"from": "the substrate's own line", "eV": {"r²SCAN": 1.26, "HSE06": 1.42, "PBEsol": 1.19}, "initial-state_part_in_r²SCAN_eV": 1.98, "final-state_part_in_r²SCAN_eV": -0.72}], "in_r²SCAN": {"bader_charge_without_and_with_the_hole_e": [-1.48, -0.92], "correction_for_the_hole's_images_already_included_eV": 2.33}}, {"line": "Al 2p3/2", "atom": "Al5", "which_is": "surface Al bonded to 3 O, and to I of the species", "atoms_like_it_with_itself": 1, "bond_lengths_ang": {"O": [1.75, 1.75, 1.77], "species I": [2.55]}, "height_over_the_clean_face's_outermost_heavy_atom_ang": 0.5, "binding_energy_eV": {"r²SCAN": 77.76, "HSE06": 77.69, "PBEsol": 77.67}, "shifts": [{"from": "the substrate's own line", "eV": {"r²SCAN": -0.93, "HSE06": -0.88, "PBEsol": -0.8}, "initial-state_part_in_r²SCAN_eV": -0.9, "final-state_part_in_r²SCAN_eV": -0.03}], "in_r²SCAN": {"bader_charge_without_and_with_the_hole_e": [2.44, 2.63], "correction_for_the_hole's_images_already_included_eV": 2.34}}, {"line": "Al 2p3/2", "atom": "Al6", "which_is": "surface Al bonded to 3 O, and to I of the species", "atoms_like_it_with_itself": 3, "bond_lengths_ang": {"O": [1.68, 1.71, 1.83], "species I": [2.6]}, "height_over_the_clean_face's_outermost_heavy_atom_ang": 0.4, "binding_energy_eV": {"r²SCAN": 78.98, "HSE06": 78.97, "PBEsol": 78.81}, "shifts": [{"from": "the substrate's own line", "eV": {"r²SCAN": 0.29, "HSE06": 0.4, "PBEsol": 0.33}, "initial-state_part_in_r²SCAN_eV": 0.37, "final-state_part_in_r²SCAN_eV": -0.08}], "in_r²SCAN": {"bader_charge_without_and_with_the_hole_e": [2.44, 2.69], "correction_for_the_hole's_images_already_included_eV": 2.33}}], "agreement_of_the_functionals": {"shifts_whose_sign_they_agree_on": 5, "shifts_whose_sign_they_disagree_on": 0, "their_mean_span": "0.13 eV, or 11% of the shifts' mean size"}, "clean_face's_top_atoms'_binding_energies_in_r²SCAN_eV": ["Al bonded to 3 O, 0.0 Å deep: 79.04", "O bonded to 3 Al, 0.1 Å deep: 535.48", "Al bonded to 6 O, 1.0 Å deep: 78.19", "Al bonded to 6 O, 1.3 Å deep: 78.65"], "structure": {"about": "In Å, with z along the outward normal. The atoms with lines are numbered, and the rest of the species and the slab's nearest atoms follow.", "cell_ang": [[12.576, 0.0, 0.0], [-6.288, 10.891, 0.0], [0.0, 0.0, 20.0]], "atoms": ["Ti1 0.00 0.00 0.00", "I2 2.22 0.51 1.73", "I3 3.50 -4.14 1.84", "O4 -0.29 1.44 -1.21", "Al5 3.58 -4.13 -0.71", "Al6 2.82 0.59 -0.81", "I -1.55 1.67 1.73", "I -0.61 -2.18 1.73", "O 4.28 -0.06 -1.34", "O 2.40 2.14 -1.38", "O 5.10 -4.71 -1.36", "O 2.32 -5.14 -1.39", "O 3.31 -2.50 -1.34", "O 1.38 -0.45 -1.23", "Al -1.92 2.17 -0.79", "O -1.10 -0.96 -1.20", "Al 0.90 2.63 -2.22", "Al 0.01 0.01 -2.82", "Al -0.91 -2.74 -0.79", "O 1.18 1.16 -3.49", "O -0.49 3.05 -3.44", "O 0.49 4.10 -1.30", "O -1.58 0.45 -3.48", "O -3.04 1.03 -1.37", "O -2.08 3.75 -1.34", "Al 5.40 1.04 -2.21", "O 4.99 2.57 -1.32", "Al 1.83 -2.12 -2.22", "Al 6.24 -3.63 -2.17", "Al 2.70 -6.67 -2.20", "O 4.01 1.54 -3.49", "O 2.87 -1.07 -3.44"]}, "run_times": ["the ground state of a slab in VASP, in PBEsol and then r²SCAN and then HSE06, with its answer to a field (145 atoms): 1,524 s on 16 vCPUs (AMD EPYC).", "a core hole of a slab in VASP, in PBEsol and then r²SCAN and then HSE06, 6 runs (145 atoms): 941 to 2,181 s each on 16 vCPUs (AMD EPYC, Intel Xeon)."]}